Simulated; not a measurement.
{"formula": "Y6CoSe5", "space_group": "C2/m", "property": "a calculation that gave no result", "of": {"calculation": "a calculation of field gradients", "settings": {"element": "Co", "spin_orbit": false}}, "method": {"name": "a calculation of field gradients, for the crystal as relaxed in r²SCAN", "program": "dft"}, "notes": ["The remaining notes are on the crystal's structure and ground state.", "r²SCAN can give a metal moments that are too large, or that the real one lacks, and can choose the wrong order."], "structure": {"cell": {"a": 7.102, "b": 12.297, "c": 7.065, "beta": 109.34}, "sites": [["Y", "4i", 0.2243, 0, 0.7694], ["Y", "8j", 0.2293, 0.1527, 0.2311], ["Co", "2a", 0, 0, 0], ["Se", "2d", 0, 0.5, 0.5], ["Se", "4g", 0, 0.3347, 0], ["Se", "4h", 0, 0.1758, 0.5]], "relaxed_in": "r²SCAN", "starting_structure": "a calculated one from the Alexandria database"}, "ground_state": {"method": "r²SCAN", "program": "dft", "energy_above_hull_meV_per_atom": 0, "magnetic_order": "ferrimagnetic"}, "notes_on_the_results": {"notes": ["The electrons settled in another state when they were calculated again."]}, "run_times": {"this_calculation": ["r²SCAN single point with electric field gradients, 3 runs (12 atoms, 9×9×9 k-mesh, spin-polarised): 5.2 to 8.1 min each on 16 vCPUs (AMD EPYC), summing to 20 min."]}}